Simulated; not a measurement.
{"formula": "LaPdIn2", "space_group": "Cmcm", "property": "vacancy", "of": {"defect": "In vacancy", "charge": 0}, "method": {"name": "r²SCAN supercell, relaxed in a fixed cell", "program": "dft", "known_error": "In 25 pure metals the vacancy's energy was 0.3 eV from the measured one on average and up to 1.1 eV off; no alloy or metallic compound was checked, and of magnetic compounds only two oxides, whose O vacancies were 0.3 and 0.9 eV too high."}, "notes": ["It is in a supercell of 48 atoms that repeats every 10.8 Å.", "In the compound the chemical potential of In is at most its element's, and wherever it is lower, the vacancy costs less by as much."], "caution": "The crystal's structure or ground state is in some doubt; see the notes after the results.", "structure": {"cell": {"a": 4.679, "b": 10.833, "c": 7.528}, "sites": [["La", "4c", 0, 0.0755, 0.25], ["Pd", "4c", 0, 0.7941, 0.25], ["In", "8f", 0, 0.3596, 0.0512]], "relaxed_in": "r²SCAN", "starting_structure": "a measured one from the Crystallography Open Database"}, "values": {"formation_energy_with_its_atom_put_in_its_element_eV": 1.47, "the_same_with_no_atom_moved_eV": 1.77, "element_as": "tetragonal In (space group I4/mmm)", "change_of_net_moment_muB": 0.0}, "ground_state": {"method": "r²SCAN", "program": "dft", "energy_above_hull_meV_per_atom": 4, "magnetic_order": "none"}, "notes_on_the_results": {"notes": ["Relaxing moves the nearest atoms: 3 Pd by 0.12 Å outwards; 2 In by between 0.13 Å inwards and 0.05 Å outwards; 2 La by 0.18 Å inwards.", "A learned potential (PET-OMat) gave DFT its first guess, and found no other low minimum by pushing the atoms around this vacancy.", "The remaining notes are on the crystal's structure and ground state.", "Learned potentials relaxed some other structures of this formula and put them higher, and DFT didn't calculate them, so one may still be lower."]}, "run_times": {"this_property": ["The learned potential PET-OMat, relaxations of a supercell with a vacancy (47 atoms, 1 defect position): 36 s on 16 vCPUs (AMD EPYC).", "r²SCAN relaxation in a fixed cell, 2 runs (16 k-points): 49 s (48 atoms, 4 steps) and 56 s (47 atoms, 5 steps) on 16 vCPUs (Intel Xeon).", "r²SCAN single point, 3 runs (47 atoms): from 91 s (16 k-points, spin-polarised) to 3.5 min (144 k-points) on 16 vCPUs (Intel Xeon), summing to 7.7 min.", "r²SCAN single point, 3 runs: from 14 s (8 atoms, 96 k-points) to 73 s (47 atoms, 16 k-points) on 4 vCPUs (Intel Xeon), summing to 2.5 min.", "Together these used 2.8 vCPU-hours.", "Its runs, timed or not, include those on the perfect crystal, but not any shared ones behind its element's energy."]}}